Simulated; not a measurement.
{"formula": "LaIr3Si7", "space_group": "R-3c", "property": "elastic stiffness", "method": {"name": "r²SCAN, from the stresses under strains of about 1% with the atoms relaxed, at 0 K", "program": "dft", "known_error": "In our tests of r²SCAN on semiconductors and insulators without moments, the bulk modulus was typically 6% from the measured one (167 crystals), and the shear modulus 4%, mostly too high (57). The strained cells have tetrahedra with Blöchl's correction."}, "notes": ["The constants are the independent ones, in Voigt's notation, with x along a and y in the plane of a and b.", "The first three moduli are a polycrystal's, as Hill's means of Reuss's and Voigt's bounds, and they give the sound speeds and the Debye temperature. The hydrostatic bulk modulus is a single crystal's, in the limit of zero pressure. The minimum conductivity is Cahill's estimate of what vibrations alone would carry in the same solid fully disordered, at high temperature, and isn't the crystal's.", "An elastically stable crystal can still have unstable vibrations.", "The values leave out spin–orbit coupling.", "The remaining notes are on the crystal's structure and ground state.", "In an intermetallic compound, boride, carbide or silicide of a transition metal, the gap in r²SCAN can be too wide as well as too narrow."], "structure": {"cell": {"a": 7.682, "c": 20.334}, "sites": [["La", "6b", 0, 0, 0], ["Ir", "18e", 0.3172, 0, 0.25], ["Si", "6a", 0, 0, 0.25], ["Si", "36f", 0.0111, 0.1991, 0.1382]], "relaxed_in": "r²SCAN", "starting_structure": "a calculated one from the Alexandria database"}, "values": {"bulk_modulus_GPa": 180, "shear_modulus_GPa": 128, "young_modulus_GPa": 310, "poisson_ratio": 0.21, "elastically_stable": true, "elastic_constants_GPa": {"C11": 349, "C12": 94.5, "C13": 97.7, "C33": 341, "C44": 131, "C14": -7.5}, "density_g_per_cm3": 8.75, "hydrostatic_bulk_modulus_GPa": 180, "bulk_modulus_bounds_GPa": [180, 180], "shear_modulus_bounds_GPa": [127, 128], "universal_anisotropy_index": 0.02, "bulk_over_shear_modulus": 1.41, "young_moduli_along_x_y_z_GPa": [306, 306, 298], "linear_compressibilities_along_x_y_z_per_TPa": [1.84, 1.84, 1.88], "longitudinal_sound_speed_km_per_s": 6.32, "transverse_sound_speed_km_per_s": 3.82, "mean_sound_speed_km_per_s": 4.22, "debye_temperature_K": 502, "minimum_lattice_thermal_conductivity_W_per_m_K": 1.2}, "ground_state": {"method": "r²SCAN", "program": "dft", "energy_above_hull_meV_per_atom": 25, "magnetic_order": "none"}, "run_times": {"this_property": ["r²SCAN relaxation in a fixed cell for the elastic constants, 4 runs (22 atoms, 9×9×9 k-mesh, 4 steps): 33 to 73 s each on 16 vCPUs, summing to 3.6 min."]}}